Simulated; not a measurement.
{"formula": "Sc2Ag3Sn3", "space_group": "Pmmm", "property": "Mössbauer parameters", "of": {"nucleus": "119Sn"}, "method": {"name": "r²SCAN", "program": "dft", "known_error": "In our tests its isomer shifts missed 27 measured ones by 0.12 mm/s on average, and its splittings were typically a quarter off, and too large for tin(II)."}, "notes": ["The parameters are for atoms at rest. Velocities are for the γ ray of 23.87 keV. The splitting has the sign of eQVzz, for the excited level's tabulated quadrupole moment Q of −132 mb (Stone, IAEA, INDC(NDS)-0833, 2021). A site's number counts its element's sites in the structure's order.", "The isomer shift is against CaSnO₃ or SnO₂, from the density at the nucleus by a straight line that is fitted to the measured shifts of 27 sites. How well it ranks similar crystals hasn't been tested.", "Spin–orbit coupling is left out, which can move the gradients at and beside Sn. In our tests it moved some heavy elements' by next to nothing, and Bi's in Bi₂Se₃ by over half.", "The remaining notes are on the crystal's structure and ground state.", "r²SCAN puts grey tin, the reference for Sn, about 0.1 eV per atom too far below white tin, the metal (against the real difference in Mehl et al., arXiv:2010.07168). So a metal's formation energy can be about 0.1 eV too high for each Sn atom, as our fit to measured intermetallics also finds, with a wide scatter. That changes its energy above the hull only where elemental Sn is a competing phase."], "values": {"sites": {"Sn1": {"isomer_shift_mm_per_s": 1.94, "quadrupole_splitting_mm_per_s": -1.6, "Vzz_1e21_V_per_m2": 19.2, "asymmetry": 0.07, "Vzz_axis": "along b"}, "Sn2": {"isomer_shift_mm_per_s": 2.14, "quadrupole_splitting_mm_per_s": -2.15, "Vzz_1e21_V_per_m2": 24.6, "asymmetry": 0.58, "Vzz_axis": "along b"}, "Sn3": {"isomer_shift_mm_per_s": 2.15, "quadrupole_splitting_mm_per_s": -1.57, "Vzz_1e21_V_per_m2": 18.6, "asymmetry": 0.37, "Vzz_axis": "along a"}}, "mean_isomer_shift_mm_per_s": 2.07}, "structure": {"cell": {"a": 4.356, "b": 4.563, "c": 8.323}, "sites": [["Sc", "2q", 0, 0, 0.2528], ["Ag", "1e", 0, 0.5, 0], ["Ag", "2t", 0.5, 0.5, 0.2362], ["Sn", "1b", 0.5, 0, 0], ["Sn", "1d", 0.5, 0, 0.5], ["Sn", "1g", 0, 0.5, 0.5]], "relaxed_in": "r²SCAN", "starting_structure": "a calculated one from the Alexandria database"}, "ground_state": {"method": "r²SCAN", "program": "dft", "energy_above_hull_meV_per_atom": 57, "magnetic_order": "none"}, "notes_on_the_results": {"notes": ["By Löwdin's projections, Sn1's valence shell holds 1.53 s and 3.32 p electrons, of which the p orbital along the axis of Vzz holds 1.00 electrons, and the two across it 1.16 each on average; Sn2's valence shell holds 1.49 s and 2.98 p electrons, of which the p orbital along the axis of Vzz holds 0.80 electrons, and the two across it 1.09 each on average; Sn3's valence shell holds 1.50 s and 2.98 p electrons, of which the p orbital along the axis of Vzz holds 0.83 electrons, and the two across it 1.08 each on average. These counts move charge from anions to cations, so they compare only between sites with like neighbours, and to about 0.03 electron. In our tests such counts followed large changes of a gradient, but not always those of about 10%. In a few test crystals an s electron was worth about +3.6 mm/s of shift, and a p electron −0.4."]}, "run_times": {"this_property": ["r²SCAN single point with electric field gradients, 2 runs (8 atoms): 11 s (1,188 k-points) and 25 s (2,366 k-points) on 16 vCPUs (AMD EPYC).", "r²SCAN single point (8 atoms, 540 k-points): 18 s on 4 vCPUs (AMD EPYC).", "Together these used 11 vCPU-minutes."]}}